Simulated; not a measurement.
{"formula": "MgGa4Sn", "space_group": "P-1", "property": "electric field gradients and quadrupole couplings", "method": {"name": "r²SCAN", "program": "dft", "known_error": "In our tests on 74 crystals, 83 quadrupole couplings of various elements lay typically 10% from the measured ones, and within 25% four times in five, though small ones can be far off."}, "notes": ["The gradients are for atoms at rest. Vzz is the tensor's principal value of largest size. A coupling is the size of eQVzz/h, for the isotope's tabulated quadrupole moment Q (Stone, IAEA, INDC(NDS)-0833, 2021). A site's number counts its element's sites in the structure's order.", "Spin–orbit coupling is left out, which can move the gradients at and beside Sn. In our tests it moved some heavy elements' by next to nothing, and Bi's in Bi₂Se₃ by over half.", "The remaining notes are on the crystal's structure and ground state.", "r²SCAN puts grey tin, the reference for Sn, about 0.1 eV per atom too far below white tin, the metal (against the real difference in Mehl et al., arXiv:2010.07168). So a metal's formation energy can be about 0.1 eV too high for each Sn atom, as our fit to measured intermetallics also finds, with a wide scatter. That changes its energy above the hull only where elemental Sn is a competing phase."], "caution": "Some of these results are doubtful; see the notes after them.", "values": {"sites": {"Mg": {"Vzz_1e21_V_per_m2": 1.0, "asymmetry": 0.97, "isotope": "25Mg", "quadrupole_coupling_size_MHz": 4.79, "highest_NQR_line_MHz": 1.27}, "Ga1": {"Vzz_1e21_V_per_m2": -7.36, "asymmetry": 0.36, "Vzz_axis": "towards a neighbouring Ga", "isotope": "69Ga", "quadrupole_coupling_size_MHz": 30.4, "highest_NQR_line_MHz": 15.5}, "Ga2": {"Vzz_1e21_V_per_m2": -4.15, "asymmetry": 0.89, "Vzz_axis": "towards a neighbouring Ga", "isotope": "69Ga", "quadrupole_coupling_size_MHz": 17.2, "highest_NQR_line_MHz": 9.65}, "Ga3": {"Vzz_1e21_V_per_m2": 4.12, "asymmetry": 0.37, "Vzz_axis": "at 78° to its shortest bond (to Ga)", "isotope": "69Ga", "quadrupole_coupling_size_MHz": 17.0, "highest_NQR_line_MHz": 8.7}, "Ga4": {"Vzz_1e21_V_per_m2": -3.61, "asymmetry": 0.24, "Vzz_axis": "at 35° to its shortest bond (to Ga)", "isotope": "69Ga", "quadrupole_coupling_size_MHz": 14.9, "highest_NQR_line_MHz": 7.54}, "Sn": {"Vzz_1e21_V_per_m2": -7.02, "asymmetry": 0.63}}}, "structure": {"cell": {"a": 5.095, "b": 7.177, "c": 8.391, "alpha": 122.97, "beta": 89.58, "gamma": 99.27}, "sites": [["Mg", "2i", 0.1108, 0.4396, 0.1596], ["Ga", "2i", 0.1579, 0.7567, 0.5593], ["Ga", "2i", 0.2351, -0.0194, 0.9247], ["Ga", "2i", 0.352, 0.4561, 0.6096], ["Ga", "2i", 0.412, 0.6615, 0.987], ["Sn", "2i", 0.2689, 0.9689, 0.3577]], "relaxed_in": "r²SCAN", "starting_structure": "a calculated one from the Alexandria database"}, "ground_state": {"method": "r²SCAN", "program": "dft", "energy_above_hull_meV_per_atom": 113, "magnetic_order": "none"}, "notes_on_the_results": {"notes": ["By Löwdin's projections, Ga1's p orbital along the axis of Vzz holds 0.86 electrons, and the two across it 0.65 each on average; Ga2's p orbital along the axis of Vzz holds 0.78 electrons, and the two across it 0.65 each on average; Ga3's p orbital along the axis of Vzz holds 0.57 electrons, and the two across it 0.72 each on average. These counts move charge from anions to cations, so they compare only between sites with like neighbours, and to about 0.03 electron. In our tests such counts followed large changes of a gradient, but not always those of about 10%.", "At Mg and Sn, a coarser mesh of k-points may change the gradient by up to a quarter, or by 0.04 × 10²¹ V/m² where it is small.", "Where the asymmetry is near 1, Vzz's sign and axis say little.", "The remaining notes are on the crystal's structure and ground state.", "The crystal's relaxation moved far from the starting structure.", "Started from a learned potential's guess instead, DFT relaxes the crystal into another form, with space group P-1 and 20.21 Å³ per atom, which is 5 meV per atom lower, and which the energy above the hull doesn't count."]}, "run_times": {"this_property": ["r²SCAN single point with electric field gradients, 2 runs (12 atoms): 19 s (360 k-points) and 48 s (792 k-points) on 16 vCPUs (AMD EPYC).", "r²SCAN single point (12 atoms, 360 k-points): 28 s on 16 vCPUs (AMD EPYC).", "Together these used 25 vCPU-minutes."]}}